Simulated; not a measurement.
{"formula": "Sr2CaMoO6", "space_group": "Fm-3m", "property": "orbital make-up of the electronic states", "method": {"name": "r²SCAN, with Löwdin's projections of the states", "program": "our DFT code", "known_error": "In our tests on 61 crystals, our DFT code and VASP agreed within 0.05 eV on a centre and 1 point on a share nine times in ten, but another choice of orbitals often changes a share by 10 to 60% of itself, and typically moves a centre by 0.1 eV, or by 0.3 for an early metal's d and 0.7 for a metal's p."}, "notes": ["Our DFT code projects the states on free atoms' orbitals, made orthogonal by Löwdin's method, and our own script averages over energy, so counts and shares are approximate.", "A shell's centre is the mean energy of the middle 80% of its filled states, over all its element's atoms, and its marks are the means around their 10% and 90% points. Its count includes its share of the bonds, so a formally empty shell has one too.", "What a shell has below the lowest energy that is counted, as in the 2s bands of N, O and F, is left out, so its count can be short.", "Energies are from the valence-band top, and states are counted down to −12 eV. A shell may have gaps between its marks, so its centre is a mean and needn't be a level. Weight in a distant band can pull a mark far out, and the centre too.", "The shares of the highest filled and the lowest empty state are means over any states that are degenerate with them. Those within 0.3 eV can differ, since a flatter band nearby can outweigh that state.", "The rest of the states lies in shells that aren't named, such as most elements' outer s, or in no orbital, as between the atoms. Most metals' empty p shells aren't projected on, so their neighbours' counts and shares take in part of that weight.", "The empty d shells of Sr and Ca are projected on for the shares, and not for the counts.", "The d shells of Sr and Ca are wide enough to take in part of the neighbours' states, so their weight in the filled states can be too high.", "The remaining notes are on the crystal's structure and ground state.", "A real form can lie above another if it is made at high pressure or temperature. DFT can also misrank two forms, as r²SCAN puts rutile above anatase, and hcp Co above bcc.", "The gap in r²SCAN is typically 20 to 30% too narrow, by our tests."], "structure": {"cell": {"a": 8.247}, "sites": [["Sr", "8c", 0.25, 0.25, 0.25], ["Ca", "4a", 0, 0, 0], ["Mo", "4b", 0.5, 0.5, 0.5], ["O", "24e", 0.2689, 0, 0]], "relaxed_in": "r²SCAN", "starting_structure": "a calculated one from the Materials Project"}, "values": {"filled_shells": {"Mo 4d": {"electrons_per_atom": 3.3, "centre_eV": -4.22, "lower_mark_eV": -4.5, "upper_mark_eV": -3.9}, "O 2p": {"electrons_per_atom": 5.1, "centre_eV": -1.92, "lower_mark_eV": -4.3, "upper_mark_eV": -0.5}}, "shares_within_0.3_eV_of_the_valence_band_top_percent": {"O 2p": 98, "Sr 4d": 2, "the rest": 1}, "shares_within_0.3_eV_of_the_conduction_band_bottom_percent": {"Mo 4d": 61, "O 2p": 19, "Ca 3d": 9, "Sr 4d": 7, "the rest": 5}, "shares_of_the_highest_filled_state_percent": {"O 2p": 99, "the rest": 1}, "shares_of_the_lowest_empty_state_percent": {"Mo 4d": 64, "O 2p": 12, "Sr 4d": 10, "Ca 3d": 9, "the rest": 4}}, "ground_state": {"method": "r²SCAN", "program": "our DFT code", "energy_above_hull_meV_per_atom": 68, "magnetic_order": "none"}, "notes_on_the_results": {"notes": ["The remaining notes are on the crystal's structure and ground state.", "The crystal lies 68 meV per atom above another structure of this formula, a measured one (COD 1536764) in space group P2_1/c."]}, "run_times": {"this_property": ["Our DFT code, r²SCAN single point with density of states, 2 runs (10 atoms, 6×6×6 k-mesh, 12×12×12 k-mesh for the density of states): 5 to 6 s each on 16 vCPUs (AMD EPYC).", "Of these, the runs added for the analysis of the shells (methods run: r²SCAN) used 96 vCPU-seconds.", "Of these, the runs added for the analysis of the band edges (methods run: r²SCAN) used 80 vCPU-seconds.", "A calculation may also rest on runs that weren't added for it."]}}